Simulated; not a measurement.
{"series": "Li on C's site in 3C-SiC, at each charge, as a scatterer of heat", "what_changes": "the charge", "about": "These values are gathered from the members' own records, and the series may have further members that aren't given here. A pair of members is compared in the methods that have both. The methods disagree on it if two put it in opposite orders, each by more than any stated margin, and it's otherwise too close to tell if one is within that margin. Signs are counted likewise. A percentage is null where the mean size is within the margin. Agreement between methods doesn't show that they're right.", "quantities": [{"quantity": "the thermal resistivity that 1e20 defects per cm³ add at 300 K, in m K/kW", "methods_and_checks": ["Each value is from VASP's force constants in that method, our T-matrix for one defect, and phono3py's Boltzmann equation, with our own sum over the three lowest branches. HSE06 and PBEsol take part of their force constants from r²SCAN, so the three aren't independent. Scattering by free carriers is left out, and for dopants that give them the measured added resistivity is typically four times r²SCAN's. For other impurities r²SCAN's is typically off by a factor of 1.6, either way. Both missed our pass mark of 1.5. Defects nearly always lower the conductivity, so the tally of signs says little here."], "members": [{"member": "a charge of +3", "note": "In r²SCAN the guest has moved 1.7 Å off the site of the C that it replaces, so it isn't a plain substitution, and is more like an interstitial beside a vacancy.", "r²SCAN": 3.13, "HSE06": 3.24, "PBEsol": 3.6}, {"member": "a charge of +1", "note": "It's rough in r²SCAN, for a reason that its own record gives. In r²SCAN the guest has moved 1.6 Å off the site of the C that it replaces, so it isn't a plain substitution, and is more like an interstitial beside a vacancy.", "r²SCAN": 8.91}]}, {"quantity": "the fall in the conductivity, as a mean over directions, at 300 K with 1e20 defects per cm³, in per cent", "methods_and_checks": ["Each value is from VASP's force constants in that method, our T-matrix for one defect, and phono3py's Boltzmann equation, with our own sum over the three lowest branches. HSE06 and PBEsol take part of their force constants from r²SCAN, so the three aren't independent. Scattering by free carriers is left out, and for dopants that give them the measured added resistivity is typically four times r²SCAN's. For other impurities r²SCAN's is typically off by a factor of 1.6, either way. Both missed our pass mark of 1.5. Defects nearly always lower the conductivity, so the tally of signs says little here."], "members": [{"member": "a charge of +3", "note": "In r²SCAN the guest has moved 1.7 Å off the site of the C that it replaces, so it isn't a plain substitution, and is more like an interstitial beside a vacancy.", "r²SCAN": 59.9, "HSE06": 62.6, "PBEsol": 62.5}, {"member": "a charge of +1", "note": "It's rough in r²SCAN, for a reason that its own record gives. In r²SCAN the guest has moved 1.6 Å off the site of the C that it replaces, so it isn't a plain substitution, and is more like an interstitial beside a vacancy.", "r²SCAN": 81.0}]}, {"quantity": "the guest's mean stiffness against being moved alone, as a change in per cent from that of the atom that it replaces", "methods_and_checks": ["Each value is from VASP's force constants in that method, our T-matrix for one defect, and phono3py's Boltzmann equation, with our own sum over the three lowest branches. HSE06 and PBEsol take part of their force constants from r²SCAN, so the three aren't independent. Scattering by free carriers is left out, and for dopants that give them the measured added resistivity is typically four times r²SCAN's. For other impurities r²SCAN's is typically off by a factor of 1.6, either way. Both missed our pass mark of 1.5."], "members": [{"member": "a charge of +3", "note": "In r²SCAN the guest has moved 1.7 Å off the site of the C that it replaces, so it isn't a plain substitution, and is more like an interstitial beside a vacancy.", "r²SCAN": -54.0, "HSE06": -55.0, "PBEsol": -54.0}, {"member": "a charge of +1", "note": "It's rough in r²SCAN, for a reason that its own record gives. In r²SCAN the guest has moved 1.6 Å off the site of the C that it replaces, so it isn't a plain substitution, and is more like an interstitial beside a vacancy.", "r²SCAN": -59.0}]}]}